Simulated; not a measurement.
{"formula": "SrScZn2Ga2", "space_group": "P-3m1", "property": "orbital make-up of the electronic states", "method": {"name": "r²SCAN, with Löwdin's projections of the states", "program": "our DFT code", "known_error": "In our tests on 61 crystals, our DFT code and VASP agreed within 0.05 eV on a centre and 1 point on a share nine times in ten, but another choice of orbitals often changes a share by 10 to 60% of itself, and typically moves a centre by 0.1 eV, or by 0.3 for an early metal's d and 0.7 for a metal's p."}, "notes": ["Our DFT code projects the states on free atoms' orbitals, made orthogonal by Löwdin's method, and our own script averages over energy, so counts and shares are approximate.", "A shell's centre is the mean energy of the middle 80% of its filled states, over all its element's atoms, and its marks are the means around their 10% and 90% points. Its count includes its share of the bonds, so a formally empty shell has one too.", "In our tests against measurement (in arXiv:1505.05245 and arXiv:2007.11150), r²SCAN put the d states of Zn and Cd 1.6 to 3.2 eV too high.", "Energies are from the Fermi level, and states are counted down to −17 eV. A shell may have gaps between its marks, so its centre is a mean and needn't be a level. Weight in a distant band can pull a mark far out, and the centre too.", "Densities of states are of both spins, and are converged to about 5%, except beside narrow peaks and in dips. Those at the Fermi level are averaged over about 0.1 eV, so beside a steep edge they take in its tail.", "The rest of the states lies in shells that aren't named, such as most elements' outer s, or in no orbital, as between the atoms. Most metals' empty p shells aren't projected on, so their neighbours' counts and shares take in part of that weight.", "The empty d shell of Sr is projected on for the shares, and not for the counts.", "The d shells of Sr and Sc are wide enough to take in part of the neighbours' states, so their weight in the filled states and at the Fermi level can be too high."], "structure": {"cell": {"a": 4.367, "c": 7.582}, "sites": [["Sr", "1a", 0, 0, 0], ["Sc", "1b", 0, 0, 0.5], ["Zn", "2d", "1/3", "2/3", 0.3131], ["Ga", "2d", "1/3", "2/3", 0.6973]], "relaxed_in": "r²SCAN", "starting_structure": "a calculated one from the Alexandria database"}, "values": {"filled_shells": {"Sc 3d": {"electrons_per_atom": 2.1, "centre_eV": -2.11, "lower_mark_eV": -6.2, "upper_mark_eV": -0.3}, "Zn 3d": {"electrons_per_atom": 9.9, "centre_eV": -7.63, "lower_mark_eV": -7.9, "upper_mark_eV": -7.3}, "Ga 4s": {"electrons_per_atom": 1.5, "centre_eV": -6.65, "lower_mark_eV": -8.7, "upper_mark_eV": -3.1}, "Ga 4p": {"electrons_per_atom": 3.3, "centre_eV": -2.31, "lower_mark_eV": -5.8, "upper_mark_eV": -0.6}}, "states_at_the_fermi_level_per_eV_per_atom": 0.38, "mean_states_per_eV_per_atom_in_ranges_from_the_fermi_level": {"−1.5 to 0 eV": 0.46, "−0.3 to 0 eV": 0.36, "0 to 0.3 eV": 0.37, "0 to 1.5 eV": 0.5}, "shares_at_the_fermi_level_percent": {"Ga 4p": 37, "Sc 3d": 26, "Sr 4d": 23, "Zn 3d": 1, "Ga 4s": 1, "the rest": 11}, "states_at_the_fermi_level_per_eV_per_atom_of_its_element": {"Sr 4d": 0.53, "Sc 3d": 0.59, "Zn 3d": 0.016, "Ga 4s": 0.015, "Ga 4p": 0.42}}, "ground_state": {"method": "r²SCAN", "program": "our DFT code", "energy_above_hull_meV_per_atom": 0, "magnetic_order": "none"}, "notes_on_the_results": {"notes": ["Within 1.5 eV of the Fermi level the density of states, per eV and atom and averaged over about 0.1 eV, is highest (0.83) at −1.30 eV. It stays above half of that from −1.98 to −0.98 eV, which reaches beyond those 1.5 eV. Within 1.5 eV of the Fermi level it is lowest (0.32) at −0.65 eV."]}, "run_times": {"this_property": ["Our DFT code, r²SCAN single point with density of states, 2 runs (6 atoms, 405 k-points, 2,601-point k-mesh for the density of states): 11 to 13 s each on 16 vCPUs (AMD EPYC).", "Of these, the runs added for the analysis of the shells (methods run: r²SCAN) used 2.9 vCPU-minutes.", "Of these, the runs added for the analysis of the Fermi level (methods run: r²SCAN) used 3.5 vCPU-minutes.", "A calculation may also rest on runs that weren't added for it."]}}